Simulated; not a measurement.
{"formula": "Si2ON2", "space_group": "Cmc2_1", "property": "point defect", "of": {"defect": "Ti on Si's site"}, "method": {"name": "HSE06 supercell at one k-point, with the atoms relaxed from where r²SCAN left them after a search in PBEsol, and corrected for its size, with r²SCAN's changes of energy in a larger supercell of 160 atoms", "program": "VASP 6.6.1, with our DFT code for the band gap and the permittivities, and pydefect 0.10.1 for the correction", "known_error": "Twelve levels of V to Ni in five semiconductors, none an oxide or halide, lay 0.2 eV too near the valence band on average and up to 0.75; those tests had no larger supercell and no relaxation in the hybrid. This method failed a later check on 3d metals on a host atom's site, though it would have passed without the cases in Ge. It missed 10 of 29 measured levels, and we allowed at most a fifth. With each missed one put at a band edge, it was off by 22% of the gap on average, and a guess of mid-gap by 22%. That leaves out 16 more, which it hadn't settled or hadn't been run for. Of the 14 in hosts other than Ge it missed 1, and was off by 9%, against that guess's 22%."}, "notes": ["Charges from +2 to −4 were calculated, in a supercell of 80 atoms whose images lie 10.5 Å apart. There, at one mean-value k-point, away from Γ, VASP relaxed 53 defect structures with PBEsol, and then, with r²SCAN, the best at each charge that the defect held. A relaxation stops, often at its first step in the second functional, once it is predicted to gain under 4 meV more in the first or 8 meV in the second, and that gain is counted. One that runs out of steps may have up to 50 meV left. The size correction (after Kumagai and Oba) uses a static permittivity of 5.3 to 6.4 by axis.", "An electron that might trap itself beside it wasn't sought.", "The remaining notes are on the crystal's structure and ground state.", "The gap in r²SCAN is typically 20 to 30% too narrow, by our tests."], "caution": "Some of these results are doubtful; see the notes after them.", "structure": {"cell": {"a": 8.885, "b": 5.501, "c": 4.856}, "sites": [["Si", "8b", 0.1768, 0.1506, 0], ["O", "4a", 0, 0.2108, 0.0513], ["N", "8b", 0.2183, 0.1241, 0.6552]], "relaxed_in": "r²SCAN", "starting_structure": "a measured one from the Crystallography Open Database"}, "values": {"stable_charges": null, "transition_levels": null}, "ground_state": {"method": "r²SCAN", "program": "our DFT code", "energy_above_hull_meV_per_atom": 0, "magnetic_order": "none"}, "notes_on_the_results": {"notes": ["VASP then relaxed the perfect cell and eight of the defect's structures in HSE06, on the same lattice. The perfect cell's atoms moved by up to 0.03 Å, which gained 0.02 eV, and the defect's structures were given the same moves beforehand. The valence-band top is the perfect cell's highest level, moved by r²SCAN's step from its k-point to the true top. The gap of 6.59 eV is HSE06's by our DFT code on r²SCAN's structure, less the 0.02 eV by which relaxing narrowed it at the cell's k-point.", "With r²SCAN, VASP also relaxed the states that are stable or nearly so in a larger supercell, of 160 atoms whose images lie 13.2 Å apart, and corrected them likewise. That changed their energies by −0.03 eV at +1, −0.04 eV at 0, −0.10 eV at −1, +0.03 eV at −2 and −0.01 eV at −3. HSE06 wasn't run in that cell, and its energies at those charges are given the same changes.", "Its levels in HSE06 aren't settled, since the study in r²SCAN, with self-interaction taken out, traps a hole on it, and the hybrid binds it less than that study does, and by under 0.6 eV if at all, starting from a structure from that study.", "Counting from the valence-band top, the study from r²SCAN's energies, in HSE06's gap of 6.61 eV on r²SCAN's structure, has (+1/0) at 0.37 eV; (0/−1) at 4.65 eV; (−1/−3) at 6.23 eV. That study's energy at a charge of +1 isn't plain r²SCAN's, whose self-interaction tends to spread a carrier. The trapped hole's energy is taken from its orbital, as calculated in the same structure without that carrier. Not all of that study's levels are settled.", "These further numbers aren't settled. By HSE06's own states, at +2, +1, 0, −1, −2, −3 and −4, (+1/0) lies 0.20 eV inside the valence band, (0/−1) lies 2.28 eV below the conduction-band bottom and (−1/−3) lies 0.37 eV below the conduction-band bottom.", "This defect has no settled list of stable charges in r²SCAN, HSE06 or DD-RSH-CAM, so the functionals aren't compared on those, or on whether it has donor or acceptor levels. The one level that can be compared is (0/−1): r²SCAN and DD-RSH-CAM put it 70% and 59% of the way up their gaps, and differ by 11% of the gap. Levels that aren't settled in r²SCAN, HSE06 or DD-RSH-CAM are left out of this comparison, and the functionals may differ more on those. These results aren't independent: each hybrid starts from r²SCAN's structures and spins and tries no other charge, and r²SCAN takes HSE06's band edges.", "Across a series of dopants on Si's site in this crystal, r²SCAN, HSE06 and DD-RSH-CAM mostly agree on the trend of the levels that all three give as values. Among 9 dopants, 36 pairs of those levels have the same charges and lie at least 5% of the gap apart in some functional, and all three put 34 of these pairs in the same order. That leaves out any level that one of them doesn't settle, on which they may agree less. On whether a dopant can turn positive, negative, both or neither anywhere in the gap, they agree for 6 of the 7 whose stable charges all three give."]}, "run_times": {"this_property": ["Our DFT code, r²SCAN single point (10 atoms, 72 k-points): 4 s on 4 vCPUs (AMD EPYC).", "Our DFT code, HSE06 single point with band energies (10 atoms, 60 k-points, bands at 2 k-points): 28 s on 16 vCPUs (AMD EPYC).", "Our DFT code, r²SCAN single point with band energies (10 atoms, 180 k-points, bands at 4 k-points): 5 s on 4 vCPUs (AMD EPYC).", "Our DFT code, r²SCAN DFPT Γ-point phonons, permittivity and Born charges with their ground state (10 atoms, 72 k-points, further k-points of its own for the field's response): 14 s on 16 vCPUs (AMD EPYC).", "pydefect, finite-size charge corrections, 70 runs: 2 to 4 s each on 4 vCPUs, summing to 2.9 min.", "Its runs, timed or not, include those on the perfect crystal, and the semilocal search for the defect's structures."]}}